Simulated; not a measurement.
{"formula": "Hf2Cr4Si5", "space_group": "Ibam", "property": "plasma frequency and Fermi velocity", "method": {"name": "r²SCAN", "program": "The DFT code and BoltzTraP2 26.3.1", "known_error": "In our tests on 28 metals, its plasma frequencies missed the measured ones by 13% in the median and were mostly too high, most of all in the magnets Fe and FeSn, at 1.7 and 2.6 times the measured."}, "notes": ["BoltzTraP2 interpolated the bands from 531 irreducible k-points. The sums over the Fermi surface are at 300 K, without spin–orbit coupling. The plasma frequency is Drude's, unscreened. All electrons are taken to have one mean free path λ, which isn't calculated. Correlations that make electrons heavier are left out.", "These are the figures of the magnetic order that is given, and can change much with that order.", "The remaining notes are on the crystal's structure and ground state.", "r²SCAN can give a metal moments that are too large, or that the real one lacks, and can choose the wrong order."], "caution": "The crystal's structure or ground state is in some doubt; see the notes after the results.", "values": {"plasma_frequency_eV": 1.71, "rms_fermi_velocity_1e5_m_per_s": 1.85, "resistivity_times_mean_free_path_1e-16_ohm_m2": 33.9, "lowest_plasma_frequency_eV": 1.14, "highest_plasma_frequency_eV": 2.41, "resistivity_times_mean_free_path_along_best_axis_1e-16_ohm_m2": 19.6, "resistivity_times_mean_free_path_along_worst_axis_1e-16_ohm_m2": 62.1}, "structure": {"cell": {"a": 7.608, "b": 16.054, "c": 4.935}, "sites": [["Hf", "8j", 0.1217, 0.1418, 0], ["Cr", "8g", 0, 0.3089, 0.25], ["Cr", "8j", 0.2467, 0.4388, 0], ["Si", "4a", 0, 0, 0.25], ["Si", "8j", 0.0748, 0.5636, 0], ["Si", "8j", 0.2064, 0.7883, 0]], "relaxed_in": "r²SCAN", "starting_structure": "a calculated one from the Materials Project"}, "ground_state": {"method": "r²SCAN", "program": "dft", "energy_above_hull_meV_per_atom": 0, "magnetic_order": "antiferromagnetic"}, "notes_on_the_results": {"notes": ["The plasma frequency is 2.41 eV along c, 1.29 along b and 1.14 along a, with a root mean square of 1.71. On their own k-mesh, these sums have 0.45 states per eV and atom at the Fermi level.", "The resistivity times λ is 19.6 × 10⁻¹⁶ Ω m² along c, 46.6 along b and 62.1 along a, with a harmonic mean of 33.9.", "The remaining notes are on the crystal's structure and ground state.", "In its magnetic order, a distortion shifts atoms by up to 0.03 Å, which is averaged out in the structure that is given."]}, "run_times": {"this_property": ["r²SCAN single point with band energies, 6 runs (22 atoms, 320 k-points, spin-polarised): from 97 s (bands at 74 k-points) to 3.6 min (bands at 320 k-points) on 16 vCPUs (AMD EPYC), summing to 17 min.", "BoltzTraP2, band interpolation and Boltzmann transport, 3 runs (22 atoms, 18 bands): from 4 s (74 irreducible k-points) to 5 s (531 irreducible k-points) on 4 vCPUs (AMD EPYC), summing to 14 s.", "Together these used 4.5 vCPU-hours."]}}